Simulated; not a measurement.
{"material": "amorphous SiO₂/largely crystalline HfO₂ with an oxide layer of 75% Sn and 25% Ga", "family": "dipole layers between amorphous silica and largely crystalline hafnia", "design": {"dopant": "Sn", "codopant": "Ga", "share": 25}, "added_cations_1e14_per_cm2": {"Ga": 1.81, "Sn": 5.44}, "method": "Learned potentials made this structure. NEP89 quenched the two films, and PET-MAD relaxed them, and then, with every mass set to 25 u, melted the middle of the stack at 5000 K, held it at 3200 K for 4.5 ps, cooled it to 1400 K in 9 ps and then to 100 K, and relaxed it. r²SCAN at 500 eV (PAW, Γ point, dipole correction) then relaxed it for up to 12 steps, towards 0.12 eV/Å. Atoms tagged 0 stayed where the potentials put them, and those tagged 2 moved as one body. The undoped stacks' and crystalline oxides' values were calculated beforehand in the DFT code, with the same PAW files. A threshold shift is the vacuum step of a blank, which is the same stack with a layer of HfO₂, less this stack's.", "check_against_measurements": "This method missed its check: for six elements, differences between mean shifts were 0.32 V off, where 0.25 was allowed and predicting no change gives 0.44. That supports a large change's direction, and not its size. The other quantities are unchecked. No measured shift was compared for Ga. No measured shift was compared for Sn.", "limits": "There is no silicon channel, gate metal or fixed charge, and the layer was put at the interface by hand. The potentials have no explicit long-range electrostatics. PET-MAD's energies favour large dipoles more than r²SCAN's do, so it probably exaggerates differences between layers. The slab's free faces can set its gap. The melt's height is fixed by an assumed volume for each oxide, which the added thickness mostly repeats.", "note": "This is one small glass. Its step scatters from glass to glass by 0.6 to 1.2 V, depending on the layer, so only the mean of many is a prediction. A state's shares are as the DFT code divides it among the atoms, and another division would give other shares.", "zero_of_the_shifts": "The blank only adds HfO₂ to HfO₂, which should shift nothing, yet its vacuum step lies 0.26 ± 0.05 V from that of the stack with no layer, for an unknown cause. So the zero of these shifts is unsure by about that much, and those from the blank were mostly more negative than the measured ones.", "threshold_shift_of_all_cells_V": {"mean": 0.114, "standard_error": 0.069, "cells": 120, "mean_from_the_stack_with_no_layer": 0.375}, "r2SCAN": {"vacuum_step_hafnia_less_silica_eV": -0.553, "slab_gap_eV": 1.985, "highest_filled_state_shares": {"Si": 0.0, "O": 0.94, "Hf": 0.05, "Sn": 0.0, "Ga": 0.0}, "lowest_empty_state_shares": {"Si": 0.03, "O": 0.55, "Hf": 0.02, "Sn": 0.38, "Ga": 0.01}, "threshold_shift_V": -0.068, "largest_force_left_eV_per_angstrom": 0.533, "dopants": {"Ga": {"effective_coordination_number": 4.01, "oxygen_bond_angstrom": 1.911, "share_of_its_oxygens_on_Si": 0.25, "share_of_its_oxygens_on_Hf": 0.88}, "Sn": {"effective_coordination_number": 4.55, "oxygen_bond_angstrom": 1.997, "share_of_its_oxygens_on_Si": 0.68, "share_of_its_oxygens_on_Hf": 0.27}}, "Si_O_Si_bridges": 37, "oxygens_on_one_Si": 22, "O_O_bonds": 0}, "structure_from_the_learned_potentials": {"cell_angstrom": [10.5, 10.5, 29.0], "elements": "Si O O Si Si O O O O Si O O O Si O Si O Si O O O O Si O Si Si Si Si O O Si O O O Si Si Si Si O O O O Si O O O Si O O O O O O O O Si O O O O O O O O O Si O Si O Si O Si O O O Hf O O Hf O Hf Hf Hf O O Hf Hf O Hf O O O Hf O Hf O O O O O Hf Hf O O Hf O Hf O O O O O O Hf Hf O O Hf O O O O O Hf O Hf O O O Hf O Hf O O O Hf Hf O O Hf O O O O Sn O O Ga Ga Sn O Sn O O O O Sn O O Sn O O O O O O Sn", "tags": "01111010111010101101110001110011001101001000010100111111110111100010000121221121212121122221121111212221221111211112212212112222221221121211212111111111111111111111111", "positions_angstrom": [[6.169, 8.598, 8.401], [0.588, 0.068, 11.428], [9.863, 3.126, 9.742], [9.635, 10.007, 10.988], [8.78, 5.162, 13.289], [3.147, 6.063, 6.642], [3.037, 5.112, 10.424], [7.966, 6.501, 5.899], [5.399, 8.025, 9.714], [7.275, 9.5, 16.055], [7.214, 8.18, 15.075], [3.481, 0.656, 8.062], [5.505, 5.168, 14.134], [1.668, 5.991, 7.332], [5.989, 8.072, 12.27], [1.436, 3.488, 6.033], [2.334, 9.406, 13.012], [1.696, 0.361, 12.583], [7.749, 8.847, 8.592], [10.101, 6.955, 18.123], [4.964, 1.086, 10.097], [2.083, 7.341, 11.37], [9.06, 3.06, 6.379], [9.16, 4.525, 7.023], [2.323, 1.757, 8.249], [10.225, 4.056, 11.034], [4.1, 4.772, 11.589], [1.816, 6.148, 10.325], [2.502, 4.258, 5.02], [5.231, 5.897, 5.242], [8.641, 7.736, 9.38], [7.978, 4.185, 14.274], [0.892, 1.212, 8.771], [1.892, 6.64, 8.812], [6.095, 7.189, 10.927], [4.839, 4.432, 15.423], [6.396, 6.218, 6.386], [1.635, 7.954, 12.811], [6.425, 4.864, 7.323], [9.197, 1.808, 7.412], [6.033, 4.599, 16.571], [5.918, 7.503, 7.242], [6.14, 3.351, 6.746], [2.119, 2.193, 6.697], [5.834, 2.175, 7.816], [2.896, 2.607, 9.517], [3.899, 4.96, 5.669], [10.253, 5.468, 13.863], [10.445, 3.09, 5.438], [4.702, 3.563, 5.997], [2.508, 0.94, 16.399], [2.899, 1.232, 11.881], [0.368, 5.464, 10.519], [0.775, 3.455, 12.116], [8.011, 6.624, 13.306], [3.794, 2.009, 10.774], [4.602, 3.25, 11.409], [9.11, 0.623, 9.87], [7.493, 2.953, 5.864], [5.363, 5.784, 11.34], [7.627, 6.932, 10.387], [9.764, 8.579, 10.167], [0.946, 1.021, 13.854], [9.209, 6.753, 8.23], [0.376, 6.528, 6.412], [5.028, 0.92, 8.48], [8.644, 9.812, 12.293], [9.854, 1.72, 8.894], [5.696, 10.062, 7.98], [9.309, 6.097, 6.782], [1.32, 4.409, 7.393], [10.236, 6.592, 16.529], [7.498, 10.244, 22.162], [1.311, 6.118, 16.506], [2.244, 2.509, 23.928], [5.748, 3.88, 22.453], [9.394, 6.428, 20.419], [2.223, 8.705, 16.65], [4.0, 6.464, 23.556], [2.233, 8.787, 20.41], [2.247, 3.879, 22.455], [7.952, 3.666, 16.202], [9.247, 9.13, 22.455], [4.409, 2.892, 15.218], [5.75, 5.319, 23.979], [7.538, 2.333, 19.87], [0.469, 7.749, 19.844], [7.496, 7.718, 21.971], [0.5, 6.466, 23.556], [0.495, 7.718, 21.971], [9.247, 7.76, 23.928], [6.036, 8.771, 20.12], [2.302, 10.205, 17.924], [5.749, 0.069, 23.978], [2.366, 5.07, 18.021], [4.058, 9.329, 18.554], [9.229, 5.277, 16.631], [7.562, 1.024, 18.355], [2.244, 7.759, 23.93], [9.418, 1.201, 20.087], [2.247, 9.13, 22.457], [7.499, 6.465, 23.555], [3.992, 7.718, 21.972], [5.846, 10.244, 16.327], [0.498, 1.216, 23.553], [0.497, 10.243, 22.165], [0.63, 2.448, 19.716], [4.088, 6.492, 18.006], [4.706, 1.384, 17.965], [9.245, 3.672, 20.337], [0.494, 2.467, 21.969], [0.208, 1.303, 17.81], [0.562, 4.1, 18.452], [9.18, 5.184, 18.883], [9.315, 10.404, 18.582], [9.247, 0.068, 23.979], [3.991, 2.467, 21.969], [5.667, 5.138, 18.706], [0.499, 4.994, 22.166], [2.248, 0.068, 23.979], [2.284, 3.568, 20.373], [5.745, 2.51, 23.924], [7.697, 3.744, 18.318], [3.893, 7.626, 19.748], [2.25, 5.317, 23.98], [3.998, 1.216, 23.554], [9.245, 2.51, 23.924], [3.998, 4.994, 22.165], [5.745, 7.76, 23.927], [9.248, 3.881, 22.453], [1.534, 3.613, 15.365], [7.498, 1.217, 23.552], [3.997, 10.243, 22.165], [6.902, 2.054, 15.625], [5.221, 6.231, 20.248], [5.747, 9.131, 22.454], [4.019, 2.34, 19.764], [7.493, 2.47, 21.968], [5.828, 3.638, 20.219], [5.888, 10.266, 18.631], [9.249, 5.319, 23.979], [7.384, 6.313, 18.792], [7.498, 4.996, 22.163], [4.602, 7.946, 14.984], [1.491, 4.57, 13.676], [8.846, 4.463, 11.815], [3.941, 3.873, 18.398], [7.645, 7.61, 20.086], [5.174, 1.567, 16.186], [0.884, 1.804, 15.727], [9.457, 2.333, 15.572], [5.97, 7.051, 13.945], [3.511, 5.233, 15.937], [2.323, 1.201, 19.498], [0.049, 8.097, 12.782], [2.054, 6.881, 13.966], [8.979, 8.463, 13.868], [5.753, 1.086, 20.192], [9.058, 8.968, 20.176], [2.99, 7.206, 15.741], [2.037, 6.428, 19.473], [8.459, 10.205, 15.124], [7.744, 9.19, 17.596], [3.292, 4.835, 12.978], [9.865, 7.778, 15.552], [0.539, 9.357, 18.558], [8.262, 1.57, 13.945]]}, "structure_after_r2SCAN": {"cell_angstrom": [10.5, 10.5, 29.0], "elements": "Si O O Si Si O O O O Si O O O Si O Si O Si O O O O Si O Si Si Si Si O O Si O O O Si Si Si Si O O O O Si O O O Si O O O O O O O O Si O O O O O O O O O Si O Si O Si O Si O O O Hf O O Hf O Hf Hf Hf O O Hf Hf O Hf O O O Hf O Hf O O O O O Hf Hf O O Hf O Hf O O O O O O Hf Hf O O Hf O O O O O Hf O Hf O O O Hf O Hf O O O Hf Hf O O Hf O O O O Sn O O Ga Ga Sn O Sn O O O O Sn O O Sn O O O O O O Sn", "tags": "01111010111010101101110001110011001101001000010100111111110111100010000121221121212121122221121111212221221111211112212212112222221221121211212111111111111111111111111", "positions_angstrom": [[6.169, 8.598, 8.401], [0.801, 0.035, 11.275], [9.925, 3.178, 9.583], [9.749, 10.154, 11.008], [9.143, 4.889, 13.199], [3.147, 6.063, 6.642], [3.349, 5.197, 10.259], [7.966, 6.501, 5.899], [5.492, 8.047, 9.785], [7.773, 9.038, 16.089], [7.703, 7.637, 15.232], [3.481, 0.656, 8.062], [6.016, 4.841, 13.926], [1.668, 5.991, 7.332], [6.405, 8.025, 12.341], [1.436, 3.488, 6.033], [2.635, 9.402, 12.84], [1.868, 0.272, 12.464], [7.749, 8.847, 8.592], [10.861, 6.443, 18.16], [4.984, 1.054, 10.098], [2.227, 7.278, 11.395], [9.06, 3.06, 6.379], [9.16, 4.525, 7.023], [2.323, 1.757, 8.249], [10.392, 3.919, 10.921], [4.288, 4.794, 11.506], [2.034, 6.118, 10.308], [2.502, 4.258, 5.02], [5.231, 5.897, 5.242], [8.669, 7.766, 9.375], [8.569, 3.874, 14.257], [0.892, 1.212, 8.771], [1.892, 6.64, 8.812], [6.263, 7.211, 10.948], [5.44, 4.074, 15.25], [6.396, 6.218, 6.386], [1.94, 7.926, 12.857], [6.425, 4.864, 7.323], [9.197, 1.808, 7.412], [6.65, 4.179, 16.392], [5.918, 7.503, 7.242], [6.14, 3.351, 6.746], [2.119, 2.193, 6.697], [5.834, 2.175, 7.816], [2.908, 2.598, 9.537], [3.899, 4.96, 5.669], [10.67, 5.318, 13.618], [10.445, 3.09, 5.438], [4.702, 3.563, 5.997], [3.249, 0.549, 16.26], [3.004, 1.331, 11.957], [0.691, 5.284, 10.619], [0.806, 3.072, 11.984], [8.404, 6.361, 13.244], [3.867, 2.03, 10.762], [4.737, 3.262, 11.335], [9.129, 0.688, 9.902], [7.493, 2.953, 5.864], [5.534, 5.831, 11.442], [7.724, 6.854, 10.335], [9.651, 8.656, 10.33], [0.989, 0.697, 13.824], [9.209, 6.753, 8.23], [0.376, 6.528, 6.412], [5.028, 0.92, 8.48], [8.934, 10.373, 12.438], [9.854, 1.72, 8.894], [5.696, 10.062, 7.98], [9.309, 6.097, 6.782], [1.32, 4.409, 7.393], [10.94, 6.022, 16.606], [8.157, 9.989, 22.082], [1.988, 5.56, 16.521], [2.904, 2.254, 23.847], [6.408, 3.625, 22.372], [9.968, 6.098, 20.39], [2.84, 8.256, 16.753], [4.659, 6.209, 23.475], [2.885, 8.549, 20.278], [2.907, 3.624, 22.374], [8.478, 3.246, 16.136], [9.907, 8.875, 22.375], [5.078, 2.518, 15.004], [6.41, 5.064, 23.898], [8.171, 2.019, 19.803], [1.109, 7.412, 19.827], [8.156, 7.463, 21.89], [1.159, 6.21, 23.475], [1.154, 7.462, 21.89], [9.907, 7.505, 23.848], [6.665, 8.485, 20.06], [2.891, 9.813, 17.906], [6.409, -0.186, 23.897], [2.985, 4.689, 18.278], [4.716, 9.048, 18.484], [9.862, 4.788, 16.594], [8.219, 0.717, 18.254], [2.904, 7.504, 23.85], [10.094, 0.879, 19.966], [2.906, 8.874, 22.376], [8.159, 6.21, 23.474], [4.652, 7.462, 21.891], [6.424, 9.9, 16.225], [1.158, 0.961, 23.472], [1.157, 9.988, 22.084], [1.292, 2.104, 19.693], [4.662, 6.141, 17.985], [5.413, 1.116, 17.866], [9.866, 3.331, 20.272], [1.154, 2.212, 21.888], [0.95, 0.835, 17.651], [1.156, 3.666, 18.39], [9.762, 4.817, 18.879], [9.924, 10.028, 18.546], [9.907, -0.187, 23.898], [4.651, 2.212, 21.889], [6.303, 4.842, 18.616], [1.159, 4.739, 22.085], [2.908, -0.187, 23.899], [2.949, 3.361, 20.206], [6.405, 2.255, 23.843], [8.271, 3.41, 18.237], [4.565, 7.355, 19.701], [2.91, 5.062, 23.9], [4.658, 0.961, 23.473], [9.905, 2.255, 23.844], [4.658, 4.738, 22.084], [6.405, 7.505, 23.846], [9.908, 3.626, 22.372], [2.144, 3.137, 15.049], [8.158, 0.962, 23.471], [4.657, 9.988, 22.085], [7.599, 1.58, 15.219], [5.953, 5.964, 20.152], [6.407, 8.876, 22.374], [4.705, 2.035, 19.692], [8.153, 2.214, 21.888], [6.485, 3.351, 20.136], [6.52, 9.971, 18.589], [9.909, 5.064, 23.898], [8.037, 6.009, 18.642], [8.158, 4.741, 22.082], [5.058, 7.666, 14.942], [1.713, 4.081, 13.456], [9.025, 4.314, 11.704], [4.632, 3.545, 18.323], [8.25, 7.249, 20.029], [5.545, 1.108, 16.015], [1.552, 1.434, 15.774], [10.084, 1.921, 15.587], [6.356, 6.768, 13.862], [4.168, 4.874, 15.801], [2.986, 0.928, 19.409], [0.324, 8.237, 12.878], [2.381, 6.988, 14.06], [9.55, 7.743, 14.209], [6.407, 0.789, 20.125], [9.668, 8.647, 20.094], [3.517, 6.771, 15.726], [2.71, 6.11, 19.625], [9.064, 9.62, 15.148], [8.26, 8.828, 17.617], [3.385, 4.877, 12.843], [10.55, 7.31, 15.769], [1.119, 8.978, 18.511], [9.198, 0.863, 14.147]]}, "run_times": ["melt and quench of 2 cells with the learned potential PET-MAD, 64 runs (167 atoms): 2,105 to 6,058 s each on 4 vCPUs (AMD EPYC, Intel Xeon).", "r²SCAN relaxation, 128 runs (167 atoms): 113 to 1,350 s each on 16 vCPUs (AMD EPYC, Intel Xeon).", "HSE06 single point, 4 runs (167 atoms): 551 to 1,048 s each on 16 vCPUs (Intel Xeon)."]}